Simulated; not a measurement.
{"formula": "C12H8CuN8NiO4", "space_group": "C2/c", "property": "electric field gradients and quadrupole couplings", "method": {"name": "r²SCAN+rVV10", "program": "our DFT code", "known_error": "In our tests on 74 crystals, none a known magnet or with a U, 83 quadrupole couplings lay typically 10% from the measured ones, but small ones can be far off, and in four salts with nearly degenerate d orbitals Fe's Mössbauer splittings were mostly 1.6 to 3 times too large."}, "notes": ["The gradients are for atoms at rest. Vzz is the tensor's principal value of largest size. A coupling is the size of eQVzz/h, for the isotope's tabulated quadrupole moment Q (Stone, IAEA, INDC(NDS)-0833, 2021). A site's number counts its element's sites in the structure's order.", "The gradient at Ni is less sure than the known error says. In our repeats of gradients over 0.3 × 10²¹ V/m² that passed our other checks, our DFT code's and VASP's sizes differed by over a quarter at 17 of 48 sites of Ni and 12 of 44 of Ir, against 4% of all others.", "The gradients are those of the magnetic state, whose order, uneven filling of the orbitals or slight distortion can give a site a gradient or an asymmetry that the structure's symmetry forbids. Where it makes a site's atoms differ, the largest is given. An NQR line leaves out the hyperfine field of that order, which would split it.", "Our tests had no ²H, and no ¹⁴N in a molecule. Where water or a CH₃, NH₃ or NH₄ group turns, a measured coupling is an average, and can be far smaller.", "The remaining notes are on the crystal's structure and ground state.", "r²SCAN makes azides too stable beside N₂. So an azide can seem stable though the real one would release energy by giving off N₂.", "r²SCAN binds monovalent Cu in oxides too weakly against divalent Cu and the metal, by about 0.1 eV for each Cu atom in our test against measurement. So it makes Cu₂O unstable against CuO and Cu, though the real one is stable.", "Without a U, the gap in r²SCAN+rVV10 of a compound with moments on an open d shell can be several times too narrow.", "r²SCAN+rVV10 can choose the wrong magnetic order, or give one to a crystal that really has none."], "caution": "Some of these results are doubtful; see the notes after them.", "structure": {"cell": {"a": 12.53, "b": 13.33, "c": 10.387, "beta": 105.84}, "sites": [["Cu", "4a", 0, 0, 0], ["Ni", "4e", 0, 0.1445, 0.25], ["C", "8f", 0.1335, 0.3385, 0.3065], ["C", "8f", 0.1379, 0.0434, 0.817], ["C", "8f", 0.1929, 0.223, 0.1765], ["C", "8f", 0.2113, 0.4082, 0.2914], ["C", "8f", 0.2191, 0.1167, 0.7876], ["C", "8f", 0.2266, 0.2123, 0.8423], ["O", "8f", 0.1043, 0.0647, 0.9178], ["O", "8f", 0.1109, 0.0309, 0.2407], ["N", "8f", 0.0269, 0.2772, 0.5823], ["N", "8f", 0.037, 0.207, 0.5229], ["N", "8f", 0.0492, 0.1346, 0.4584], ["N", "8f", 0.1222, 0.248, 0.2475], ["H", "8f", 0.0772, 0.3556, 0.3662], ["H", "8f", 0.1702, 0.2358, 0.8986], ["H", "8f", 0.1824, 0.1492, 0.1317], ["H", "8f", 0.2165, 0.481, 0.339]], "relaxed_in": "r²SCAN+rVV10", "starting_structure": "a measured one from the Crystallography Open Database"}, "values": {"sites": {"Cu": {"Vzz_1e21_V_per_m2": -9.63, "asymmetry": 0.23, "Vzz_axis": "at 85° to its shortest bond (to O)", "isotope": "63Cu", "quadrupole_coupling_size_MHz": 51.2, "highest_NQR_line_MHz": 25.8}, "Ni": {"Vzz_1e21_V_per_m2": -0.59, "asymmetry": 0.07, "isotope": "61Ni", "quadrupole_coupling_size_MHz": 2.33, "highest_NQR_line_MHz": 1.16}, "C1": {"Vzz_1e21_V_per_m2": 2.74, "asymmetry": 0.88}, "C2": {"Vzz_1e21_V_per_m2": 3.44, "asymmetry": 0.42}, "C3": {"Vzz_1e21_V_per_m2": 3.12, "asymmetry": 0.92}, "C4": {"Vzz_1e21_V_per_m2": 3.12, "asymmetry": 0.02}, "C5": {"Vzz_1e21_V_per_m2": 3.2, "asymmetry": 0.42}, "C6": {"Vzz_1e21_V_per_m2": 3.45, "asymmetry": 0.1}, "O1": {"Vzz_1e21_V_per_m2": -11.2, "asymmetry": 0.91, "isotope": "17O", "quadrupole_coupling_size_MHz": 6.94, "highest_NQR_line_MHz": 1.86}, "O2": {"Vzz_1e21_V_per_m2": -11.8, "asymmetry": 0.68, "isotope": "17O", "quadrupole_coupling_size_MHz": 7.32, "highest_NQR_line_MHz": 2.04}, "N1": {"Vzz_1e21_V_per_m2": -2.17, "asymmetry": 0.87, "isotope": "14N", "quadrupole_coupling_size_MHz": 1.07, "highest_NQR_line_MHz": 1.04}, "N2": {"Vzz_1e21_V_per_m2": -0.88, "asymmetry": 0.23, "isotope": "14N", "quadrupole_coupling_size_MHz": 0.435, "highest_NQR_line_MHz": 0.352}, "N3": {"Vzz_1e21_V_per_m2": 7.16, "asymmetry": 0.4, "isotope": "14N", "quadrupole_coupling_size_MHz": 3.54, "highest_NQR_line_MHz": 3.01}, "N4": {"Vzz_1e21_V_per_m2": -6.81, "asymmetry": 0.24, "isotope": "14N", "quadrupole_coupling_size_MHz": 3.36, "highest_NQR_line_MHz": 2.73}, "H1": {"Vzz_1e21_V_per_m2": 2.8, "asymmetry": 0.08, "isotope": "2H", "quadrupole_coupling_size_MHz": 0.194, "highest_NQR_line_MHz": 0.149}, "H2": {"Vzz_1e21_V_per_m2": 2.84, "asymmetry": 0.05, "isotope": "2H", "quadrupole_coupling_size_MHz": 0.196, "highest_NQR_line_MHz": 0.149}, "H3": {"Vzz_1e21_V_per_m2": 2.78, "asymmetry": 0.09, "isotope": "2H", "quadrupole_coupling_size_MHz": 0.192, "highest_NQR_line_MHz": 0.148}, "H4": {"Vzz_1e21_V_per_m2": 2.89, "asymmetry": 0.05, "isotope": "2H", "quadrupole_coupling_size_MHz": 0.2, "highest_NQR_line_MHz": 0.152}}}, "ground_state": {"method": "r²SCAN+rVV10", "program": "our DFT code", "energy_above_hull_meV_per_atom": 295, "magnetic_order": "ferromagnetic", "kind_of_order_is_decided_in_this_method": false}, "notes_on_the_results": {"notes": ["By Löwdin's projections, Cu's d orbitals hold 9.32 electrons, and dxy + dx²−y² − (dxz + dyz)/2 − dz² is −0.56, with z along the axis of Vzz. These counts move charge from anions to cations, so they compare only between sites with like neighbours, and to about 0.03 electron. A positive imbalance makes Vzz more positive, but uneven p orbitals, which aren't counted, often outweigh it.", "Where the asymmetry is near 1, Vzz's sign and axis say little.", "The remaining notes are on the crystal's structure and ground state.", "The magnetic order is undecided, since the lowest states are too close to rank with confidence."]}, "run_times": {"this_property": ["Our DFT code, r²SCAN+rVV10 single point with electric field gradients (68 atoms, 48 k-points, spin-polarised): 1.7 min on 16 vCPUs (AMD EPYC).", "Our DFT code, r²SCAN+rVV10 single point (68 atoms, 48 k-points, spin-polarised): 2.3 min on 16 vCPUs (AMD EPYC).", "Together these used 64 vCPU-minutes."]}}